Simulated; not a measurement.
{"formula": "SrCdTi2O6", "space_group": "C2/c", "property": "effective masses", "method": {"name": "r²SCAN without spin–orbit coupling or phonons, as the bare bands' conductivity masses, averaged over each edge's carriers at 300 K", "program": "The DFT code and BoltzTraP2 26.3.1", "known_error": "We have no test on bands as narrow as its holes', whose masses depend strongly on the functional, and whose real carriers often hop as small polarons, while in our tests the electrons' masses of 12 semiconductors were 8% off HSE06's."}, "notes": ["A carrier's mass is the harmonic mean over directions.", "The distance to the next band is the least at one k-point, among the states within 0.1 eV of the edge.", "Coordinates of k are in the reciprocal axes of the conventional cell.", "The remaining notes are on the crystal's structure and ground state.", "In a wide-gap oxide of Ti, V, Nb, Ta, Mo or W, the gap in r²SCAN is typically 0 to 15% below the measured edge of absorption, by our tests."], "structure": {"cell": {"a": 9.336, "b": 11.124, "c": 6.507, "beta": 115.62}, "sites": [["Sr", "4e", 0, 0.1045, 0.25], ["Cd", "4e", 0, 0.7842, 0.25], ["Ti", "8f", 0.1467, 0.426, 0.1862], ["O", "8f", 0.1073, 0.2729, 0.096], ["O", "8f", 0.1151, 0.4618, 0.4522], ["O", "8f", 0.139, 0.0717, 0.6745]], "relaxed_in": "r²SCAN", "starting_structure": "a calculated one from the Alexandria database"}, "values": {"electron_mass_mₑ": 0.9, "electron_masses_by_direction_mₑ": {"at 7° from the normal to the ab plane": 0.69, "along b": 0.84, "at 7° from a": 1.5}, "electron_density_of_states_mass_mₑ": 0.87, "effective_density_of_conduction_states_at_300_K_per_cm3": 2e+19, "conduction_bottom_at": "Γ", "distance_to_the_next_conduction_band_eV": 0.14, "hole_mass_mₑ": 3.0, "hole_masses_by_direction_mₑ": {"at 7° from the normal to the bc plane": 1.8, "along b": 3.9, "at 7° from c": 5.8}, "hole_density_of_states_mass_mₑ": 3.0, "effective_density_of_valence_states_at_300_K_per_cm3": 1.3e+20, "valence_top_at": "zone-boundary point k = (0, 1, 0)", "distance_to_the_next_valence_band_eV": 0.14}, "ground_state": {"method": "r²SCAN", "program": "dft", "energy_above_hull_meV_per_atom": 89, "magnetic_order": "none"}, "run_times": {"this_property": ["r²SCAN single point with band energies, 5 runs (20 atoms, 36 k-points): from 14 s (bands at 54 k-points) to 35 s (bands at 320 k-points) on 16 vCPUs, summing to 2.2 min.", "BoltzTraP2, band interpolation and Boltzmann transport (20 atoms, 9 bands, 494 irreducible k-points): 5 s on 4 vCPUs (Intel Xeon).", "Together these used 36 vCPU-minutes."]}}